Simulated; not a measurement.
{"material": "amorphous SiO₂/largely crystalline HfO₂ with an oxide layer of 50% B and 50% Mg", "family": "dipole layers between amorphous silica and largely crystalline hafnia", "design": {"dopant": "Mg", "codopant": "B", "share": 50}, "added_cations_1e14_per_cm2": {"B": 3.63, "Mg": 3.63}, "method": "Learned potentials made this structure. NEP89 quenched the two films, and PET-MAD relaxed them, and then, with every mass set to 25 u, melted the middle of the stack at 5000 K, held it at 3200 K for 4.5 ps, cooled it to 1400 K in 9 ps and then to 100 K, and relaxed it. r²SCAN at 500 eV (PAW, Γ point, dipole correction) then relaxed it for up to 12 steps, towards 0.12 eV/Å. Atoms tagged 0 stayed where the potentials put them, and those tagged 2 moved as one body. The undoped stacks' and crystalline oxides' values were calculated beforehand in the DFT code, with the same PAW files. A threshold shift is the vacuum step of a blank, which is the same stack with a layer of HfO₂, less this stack's.", "check_against_measurements": "This method missed its check: for six elements, differences between mean shifts were 0.32 V off, where 0.25 was allowed and predicting no change gives 0.44. That supports a large change's direction, and not its size. The other quantities are unchecked.", "limits": "There is no silicon channel, gate metal or fixed charge, and the layer was put at the interface by hand. The potentials have no explicit long-range electrostatics. PET-MAD's energies favour large dipoles more than r²SCAN's do, so it probably exaggerates differences between layers. The slab's free faces can set its gap. The melt's height is fixed by an assumed volume for each oxide, which the added thickness mostly repeats.", "note": "This is one small glass. Its step scatters from glass to glass by 0.6 to 1.2 V, depending on the layer, so only the mean of many is a prediction. A state's shares are as the DFT code divides it among the atoms, and another division would give other shares.", "zero_of_the_shifts": "The blank only adds HfO₂ to HfO₂, which should shift nothing, yet its vacuum step lies 0.26 ± 0.05 V from that of the stack with no layer, for an unknown cause. So the zero of these shifts is unsure by about that much, and those from the blank were mostly more negative than the measured ones. This layer's mean shift is negative from the blank and positive from the stack with no layer, so the calculation doesn't show which way it moves a threshold.", "threshold_shift_of_all_cells_V": {"mean": -0.23, "standard_error": 0.079, "cells": 127, "mean_from_the_stack_with_no_layer": 0.039}, "r2SCAN": {"vacuum_step_hafnia_less_silica_eV": -0.181, "slab_gap_eV": 3.979, "highest_filled_state_shares": {"O": 0.95, "Si": 0.0, "Hf": 0.04, "Mg": 0.0, "B": 0.0}, "lowest_empty_state_shares": {"O": 0.63, "Si": 0.28, "Hf": 0.02, "Mg": 0.07, "B": 0.01}, "threshold_shift_V": -1.66, "largest_force_left_eV_per_angstrom": 0.115, "dopants": {"B": {"effective_coordination_number": 2.95, "oxygen_bond_angstrom": 1.37, "share_of_its_oxygens_on_Si": 0.09, "share_of_its_oxygens_on_Hf": 0.73}, "Mg": {"effective_coordination_number": 3.99, "oxygen_bond_angstrom": 1.992, "share_of_its_oxygens_on_Si": 0.2, "share_of_its_oxygens_on_Hf": 0.93}}, "Si_O_Si_bridges": 45, "oxygens_on_one_Si": 6, "O_O_bonds": 0}, "structure_from_the_learned_potentials": {"cell_angstrom": [10.5, 10.5, 29.0], "elements": "O Si O Si O O Si Si O Si O Si O O O O Si O O O O Si Si O O O Si O O O O O Si O O O O Si O O O O Si O O Si Si Si O O O Si O O Si O O O O O O Si Si O O O O O Si Si Si Si O Hf O O Hf O O O Hf Hf O O O Hf O Hf O Hf O O Hf O O O O Hf O O O O O Hf Hf O O Hf Hf O O Hf Hf O Hf O O Hf O O O O O O O O Hf O Hf O Hf O O O O O O Hf O O O Hf Hf Hf O O O O Mg O B O B O O B Mg O Mg O B Mg", "tags": "001110000111110001010111100110010101011101101011111100110110000000000011112222222112121111212222121111112121222222222121111222211122121211112111111111111111111111", "positions_angstrom": [[10.264, 2.8, 5.741], [2.263, 7.018, 7.285], [7.526, 5.843, 13.0], [8.822, 3.048, 15.671], [3.664, 7.773, 11.019], [3.798, 2.827, 8.53], [10.419, 5.594, 7.78], [8.931, 3.667, 6.249], [3.517, 6.931, 6.282], [4.186, 8.993, 11.891], [4.941, 1.621, 10.38], [3.604, 2.477, 10.111], [5.738, 0.57, 14.392], [2.359, 1.516, 10.53], [2.628, 7.058, 8.865], [5.298, 7.05, 8.106], [6.586, 6.3, 8.698], [7.696, 1.88, 15.519], [7.691, 7.498, 8.763], [8.874, 6.315, 10.832], [1.378, 5.684, 7.102], [8.254, 2.302, 11.296], [1.85, 0.679, 11.817], [9.356, 2.262, 10.154], [0.484, 0.0, 11.311], [4.754, 1.205, 6.588], [3.985, 2.627, 6.926], [7.274, 1.028, 10.923], [9.17, 2.097, 12.657], [5.816, 10.239, 8.559], [1.142, 0.468, 6.371], [3.056, 10.159, 12.284], [9.658, 3.0, 8.811], [1.319, 1.456, 13.144], [2.437, 2.69, 6.377], [0.17, 6.272, 16.231], [10.167, 6.987, 8.557], [7.597, 5.453, 11.422], [3.42, 3.689, 11.166], [9.279, 3.154, 17.243], [7.506, 3.908, 5.463], [1.125, 8.133, 10.741], [5.913, 0.369, 10.148], [3.308, 9.922, 7.681], [7.641, 3.8, 11.36], [5.055, 7.336, 6.518], [0.366, 9.417, 10.141], [9.03, 7.413, 9.634], [6.445, 5.795, 10.278], [7.957, 4.351, 15.209], [9.322, 8.947, 10.054], [2.435, 4.648, 12.088], [1.452, 8.335, 6.777], [1.031, 9.946, 8.777], [2.322, 7.127, 10.417], [1.022, 3.886, 12.616], [5.306, 8.948, 6.295], [1.872, 5.719, 11.009], [5.46, 9.661, 11.141], [5.923, 6.235, 5.653], [10.247, 4.506, 8.963], [1.723, 9.815, 7.356], [6.281, 4.722, 6.224], [6.855, 5.044, 7.714], [4.933, 3.802, 6.296], [8.547, 2.899, 7.632], [9.44, 5.187, 6.559], [0.447, 2.175, 8.226], [0.943, 2.064, 6.656], [4.836, 10.209, 7.253], [0.19, 2.633, 13.268], [7.467, 5.833, 14.684], [7.814, 2.568, 19.561], [0.496, 9.178, 18.092], [0.59, 6.343, 23.474], [0.585, 8.785, 23.535], [9.34, 2.397, 23.112], [2.336, 6.392, 21.515], [4.086, 6.342, 23.472], [2.337, 1.145, 21.531], [2.336, 7.638, 23.104], [4.085, 6.72, 14.575], [0.573, 2.425, 19.402], [9.337, 9.117, 21.722], [5.488, 0.342, 17.566], [5.839, 2.397, 23.113], [4.133, 0.012, 19.821], [5.855, 1.316, 19.398], [9.362, 10.438, 18.006], [2.26, 6.425, 19.35], [5.834, 6.396, 21.514], [3.476, 0.806, 15.8], [0.589, 4.98, 21.997], [2.337, 3.863, 21.715], [7.588, 8.785, 23.537], [0.588, 3.542, 23.531], [9.379, 7.9, 17.569], [9.337, 7.641, 23.105], [7.461, 0.045, 19.842], [4.084, 5.305, 19.875], [7.684, 7.721, 19.778], [4.042, 2.541, 19.381], [2.424, 6.341, 15.544], [9.341, 6.675, 19.452], [4.087, 10.232, 22.013], [0.704, 10.432, 19.84], [9.34, 6.393, 21.518], [4.179, 4.025, 17.987], [7.589, 10.233, 22.015], [5.839, 3.868, 21.718], [7.589, 1.1, 23.49], [2.338, 2.395, 23.113], [0.587, 10.232, 22.014], [9.341, 3.863, 21.713], [7.591, 4.979, 21.994], [0.591, 1.098, 23.49], [4.085, 8.783, 23.533], [9.384, 1.317, 19.451], [4.089, 1.097, 23.488], [5.894, 6.07, 14.974], [2.272, 2.165, 17.423], [4.502, 8.385, 13.346], [2.368, 10.378, 17.736], [5.839, 9.121, 21.725], [7.591, 3.542, 23.528], [5.838, 1.149, 21.531], [5.837, 7.639, 23.104], [6.073, 8.254, 17.975], [5.502, 1.758, 16.03], [0.518, 9.484, 15.898], [4.087, 4.979, 21.996], [2.336, 9.118, 21.722], [8.861, 5.665, 17.682], [9.338, 1.144, 21.532], [3.914, 7.72, 19.192], [7.586, 6.345, 23.468], [8.426, 6.84, 15.523], [2.338, 1.304, 19.423], [0.475, 5.243, 19.778], [4.446, 3.403, 16.09], [4.087, 3.54, 23.529], [7.583, 4.122, 18.261], [4.314, 9.096, 17.758], [5.848, 6.769, 19.4], [5.856, 5.296, 17.975], [6.121, 2.731, 17.83], [0.556, 7.816, 19.618], [4.122, 8.439, 15.9], [4.183, 9.916, 14.598], [1.792, 7.553, 17.485], [2.654, 1.004, 16.847], [7.628, 5.22, 19.91], [9.333, 6.674, 16.664], [3.327, 5.413, 13.176], [10.203, 2.87, 14.796], [1.455, 6.719, 16.397], [0.646, 3.914, 18.126], [2.369, 4.912, 17.972], [7.624, 0.57, 14.089], [9.075, 9.881, 14.354], [10.028, 9.666, 15.142], [7.783, 9.149, 18.388]]}, "structure_after_r2SCAN": {"cell_angstrom": [10.5, 10.5, 29.0], "elements": "O Si O Si O O Si Si O Si O Si O O O O Si O O O O Si Si O O O Si O O O O O Si O O O O Si O O O O Si O O Si Si Si O O O Si O O Si O O O O O O Si Si O O O O O Si Si Si Si O Hf O O Hf O O O Hf Hf O O O Hf O Hf O Hf O O Hf O O O O Hf O O O O O Hf Hf O O Hf Hf O O Hf Hf O Hf O O Hf O O O O O O O O Hf O Hf O Hf O O O O O O Hf O O O Hf Hf Hf O O O O Mg O B O B O O B Mg O Mg O B Mg", "tags": "001110000111110001010111100110010101011101101011111100110110000000000011112222222112121111212222121111112121222222222121111222211122121211112111111111111111111111", "positions_angstrom": [[10.264, 2.8, 5.741], [2.263, 7.018, 7.285], [7.488, 5.711, 12.926], [8.792, 2.912, 15.525], [3.679, 7.731, 10.974], [3.798, 2.827, 8.53], [10.419, 5.594, 7.78], [8.931, 3.667, 6.249], [3.517, 6.931, 6.282], [4.231, 8.934, 11.843], [5.014, 1.64, 10.36], [3.643, 2.444, 10.102], [5.69, 0.494, 14.135], [2.444, 1.431, 10.52], [2.628, 7.058, 8.865], [5.298, 7.05, 8.106], [6.586, 6.3, 8.698], [7.704, 1.739, 15.267], [7.691, 7.498, 8.763], [8.86, 6.292, 10.804], [1.378, 5.684, 7.102], [8.298, 2.255, 11.259], [1.901, 0.629, 11.814], [9.363, 2.168, 10.091], [0.517, -0.013, 11.309], [4.754, 1.205, 6.588], [3.985, 2.627, 6.926], [7.309, 0.97, 10.947], [9.251, 2.096, 12.581], [5.816, 10.239, 8.559], [1.142, 0.468, 6.371], [3.082, 10.075, 12.278], [9.658, 3.0, 8.811], [1.38, 1.437, 13.12], [2.437, 2.69, 6.377], [0.154, 6.182, 15.986], [10.167, 6.987, 8.557], [7.596, 5.389, 11.356], [3.435, 3.664, 11.119], [9.216, 2.963, 17.103], [7.506, 3.908, 5.463], [1.131, 8.117, 10.741], [5.943, 0.357, 10.142], [3.308, 9.922, 7.681], [7.677, 3.747, 11.234], [5.055, 7.336, 6.518], [0.376, 9.404, 10.145], [9.031, 7.408, 9.633], [6.43, 5.766, 10.25], [7.886, 4.231, 15.168], [9.332, 8.937, 10.058], [2.46, 4.632, 12.029], [1.452, 8.335, 6.777], [1.031, 9.946, 8.777], [2.319, 7.103, 10.411], [1.07, 3.864, 12.567], [5.306, 8.948, 6.295], [1.859, 5.684, 10.954], [5.474, 9.633, 11.085], [5.923, 6.235, 5.653], [10.247, 4.506, 8.963], [1.723, 9.815, 7.356], [6.281, 4.722, 6.224], [6.855, 5.044, 7.714], [4.933, 3.802, 6.296], [8.547, 2.899, 7.632], [9.44, 5.187, 6.559], [0.447, 2.175, 8.226], [0.943, 2.064, 6.656], [4.836, 10.209, 7.253], [0.249, 2.613, 13.215], [7.429, 5.712, 14.59], [7.714, 2.464, 19.308], [0.446, 9.093, 17.828], [0.527, 6.219, 23.188], [0.522, 8.661, 23.25], [9.277, 2.273, 22.827], [2.273, 6.268, 21.23], [4.023, 6.218, 23.187], [2.274, 1.021, 21.246], [2.273, 7.514, 22.819], [4.104, 6.68, 14.497], [0.525, 2.33, 19.153], [9.274, 8.993, 21.437], [5.455, 0.262, 17.293], [5.776, 2.273, 22.827], [4.069, -0.122, 19.514], [5.822, 1.232, 19.12], [9.307, 10.348, 17.716], [2.206, 6.331, 19.094], [5.771, 6.272, 21.229], [3.446, 0.788, 15.544], [0.526, 4.855, 21.712], [2.274, 3.739, 21.43], [7.525, 8.661, 23.252], [0.525, 3.417, 23.246], [9.346, 7.803, 17.318], [9.274, 7.517, 22.82], [7.411, -0.061, 19.553], [4.027, 5.179, 19.588], [7.634, 7.617, 19.499], [3.994, 2.424, 19.123], [2.426, 6.208, 15.366], [9.299, 6.585, 19.197], [4.024, 10.107, 21.728], [0.643, 10.335, 19.552], [9.277, 6.269, 21.233], [4.102, 3.921, 17.724], [7.526, 10.109, 21.73], [5.776, 3.743, 21.432], [7.526, 0.975, 23.205], [2.275, 2.27, 22.828], [0.524, 10.107, 21.728], [9.278, 3.739, 21.428], [7.528, 4.855, 21.709], [0.528, 0.974, 23.204], [4.022, 8.659, 23.248], [9.31, 1.237, 19.158], [4.026, 0.973, 23.203], [5.879, 5.975, 14.907], [2.259, 2.138, 17.17], [4.61, 8.298, 13.255], [2.295, 10.341, 17.442], [5.776, 8.997, 21.44], [7.528, 3.418, 23.242], [5.775, 1.025, 21.246], [5.774, 7.515, 22.819], [5.997, 8.165, 17.731], [5.454, 1.705, 15.763], [0.487, 9.356, 15.608], [4.024, 4.855, 21.711], [2.273, 8.994, 21.437], [8.864, 5.54, 17.435], [9.275, 1.02, 21.247], [3.864, 7.615, 18.987], [7.523, 6.22, 23.183], [8.423, 6.75, 15.31], [2.267, 1.224, 19.164], [0.423, 5.14, 19.51], [4.427, 3.36, 15.796], [4.024, 3.416, 23.244], [7.509, 4.037, 17.994], [4.253, 9.042, 17.62], [5.796, 6.658, 19.137], [5.787, 5.203, 17.704], [6.05, 2.651, 17.559], [0.502, 7.731, 19.37], [4.025, 8.388, 15.742], [4.153, 9.845, 14.449], [1.746, 7.477, 17.25], [2.614, 0.969, 16.586], [7.553, 5.118, 19.632], [9.331, 6.575, 16.438], [3.399, 5.42, 13.04], [10.222, 2.855, 14.723], [1.436, 6.617, 16.18], [0.589, 3.829, 17.888], [2.306, 4.827, 17.712], [7.571, 0.394, 13.879], [9.062, 9.735, 14.039], [10.008, 9.51, 14.835], [7.726, 9.043, 18.111]]}, "run_times": ["melt and quench of 2 cells with the learned potential PET-MAD, 64 runs (162 atoms): 2,674 to 4,575 s each on 4 vCPUs (AMD EPYC, Intel Xeon).", "r²SCAN relaxation, 128 runs (162 atoms): 99 to 1,332 s each on 16 vCPUs (AMD EPYC, Intel Xeon).", "HSE06 single point, 4 runs (162 atoms): 365 to 832 s each on 16 vCPUs (AMD EPYC, Intel Xeon)."]}